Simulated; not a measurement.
{"formula": "CoPaI6", "space_group": "P-31m", "property": "refractive index and optical absorption", "method": {"name": "r²SCAN+U+rVV10 by independent particles, moved to HSE06's gap, without excitons, local fields, phonons or spin–orbit coupling", "program": "dft", "known_error": "We have no test on magnets, and in our tests on 54 other crystals with direct gaps over 1.2 eV, it missed the refractive index measured below the gap by 3% on average."}, "notes": ["Spin–orbit coupling, which is left out, narrows the band gap by an estimated 0.12 eV, and may move the onsets by as much.", "The onsets share the error of HSE06's gap. In our tests on 44 magnetic insulators of 3d metals, HSE06 missed the measured gap, mostly an edge of absorption, by 0.7 eV on average, and was usually too wide.", "The remaining notes are on the crystal's structure and ground state.", "Few compounds of Pa have been made, so a missing competing phase is likelier than usual.", "In our tests on five chlorides and bromides, the gap in r²SCAN with a U was up to 1.5 eV too narrow.", "With spin–orbit coupling a gap in r²SCAN+U+rVV10 is usually too narrow, so it needn't be nearer the real one than the gap without.", "r²SCAN+U+rVV10 can choose the wrong magnetic order, or give one to a crystal that really has none."], "caution": "Some of these results are doubtful; see the notes after them.", "structure": {"cell": {"a": 7.266, "c": 6.713}, "sites": [["Co", "1a", 0, 0, 0], ["Pa", "1b", 0, 0, 0.5], ["I", "6k", 0.3247, 0, 0.2387]], "relaxed_in": "r²SCAN+U+rVV10 (U = 2.3 eV on Co)", "starting_structure": "a calculated one from the Alexandria database"}, "values": {"refractive_index_at_long_wavelengths": 2.4, "electronic_permittivity": 5.78, "refractive_index_at_589_nm": 3.19, "refractive_index_at_589_nm_by_polarisation": {"across c": 2.73, "along c": 4.11}, "birefringence_at_long_wavelengths": 0.248, "birefringence_at_589_nm": 1.396, "abbe_number": null, "onset_of_direct_absorption_at_1_per_μm_eV": 1.6, "onset_above_band_gap_eV": 0.04, "onset_of_direct_absorption_at_10_per_μm_eV": 1.68, "direct_absorption_at_589_nm_per_μm": 11, "efficiency_of_an_ideal_solar_cell_0.5_μm_thick_by_direct_absorption_percent": 27.2}, "ground_state": {"method": "r²SCAN+U+rVV10", "program": "dft", "energy_above_hull_meV_per_atom": 0, "magnetic_order": "antiferromagnetic", "kind_of_order_is_decided_in_this_method": false}, "notes_on_the_results": {"notes": ["Every transition is moved up by 0.41 eV, which makes the least direct gap 1.60 eV, as in HSE06. The band gap in HSE06 is 1.56 eV, and without phonons nothing is absorbed between the two.", "The transition across r²SCAN+U+rVV10's least direct gap is forbidden or nearly so: its Kane energy 2|p|²/m is under 0.01 eV. The first transition at that point whose mean Kane energy is 1 eV or more lies 2.92 eV higher. But absorption is strong just above that gap, so the transition across the least direct gap doesn't describe the edge.", "Some polarisation reaches 1 per μm at 1.60 eV, and at 1.86 eV all of them do, a spread of 0.27 eV. By axis, it is first reached at 1.80 eV across c and 1.60 eV along c. In between, the strongest absorption falls back to 0.60 per μm, at 1.78 eV.", "Up to 9 eV, the mean ε₂, smoothed by 0.1 eV, has 5 peaks, of which the lowest in energy and the most prominent are 1.1 at 1.7 eV, 3.4 at 2.2 eV, 5.6 at 4.9 eV and 6.8 at 7.9 eV.", "Light of 589 nm lies above the direct gap, so the index there is the real part of a complex one, which we haven't tested and which can change fast with the wavelength. The mean index doesn't rise from 656 nm to 486, where it is 2.77 and 2.45, so it has no Abbe number.", "The mean indices, the absorption, its onsets and the efficiency are from n and k averaged over the three principal polarisations, whose permittivities are the eigenvalues of the complex tensor. The electronic permittivity is the mean of those eigenvalues in the static limit, and so needn't be the mean index squared. At 589 nm the three polarisations have indices of 2.72, 2.74 and 4.11, and coefficients 4πk/λ of 4.5, 4.8 and 23 per μm. Where the polarisations differ much, a real film or powder can be far from their mean, depending on its grains' size and orientation.", "Sunlight (AM1.5G) offers 27.0 mA/cm² above the band gap of 1.56 eV, of which a film 500 nm thick on a mirror, with no reflection at its front, absorbs 23.5. With only the radiative loss of a perfect absorber with that gap, a film's efficiency would be 27.2%.", "In a magnet one shift for all transitions is crude, and those within an ion's own shell, which colour many such crystals, are missing. Local fields would lower the index and the absorption most for light polarised perpendicular to its chains. If p, d or f levels of Pa and I form a band edge, spin–orbit coupling mixes them, which can brighten a weak or forbidden transition, though not one that parity forbids, and can shrink the spread between polarisations. r²SCAN+U+rVV10 misplaces the f levels of Pa, so the transitions from or to them are unreliable.", "The order of its spins splits polarisations that the given structure makes alike, so the spread of the onsets is unsure, and the birefringence may owe something to that order.", "The remaining notes are on the crystal's structure and ground state.", "The crystal's relaxation moved far from the starting structure.", "The crystal's relaxation began in space group P-1 with 8 atoms in the primitive cell, and ended within 0.03 Å of the higher symmetry of space group P-31m.", "The lowest calculated mixture of competing phases rests on the fitted energy of Co, with which that metal's compounds are usually off by 0.1 eV for each of its atoms, and seldom by over 0.3. Alloys and other metal-rich compounds of Co are left out in r²SCAN+U+rVV10, and one of them might lower the mixture.", "The magnetic order is undecided, since the lowest states are too close to rank with confidence.", "The ground state's band edges weren't searched for again with spin–orbit coupling, so its gap with that may be too wide."]}, "run_times": {"this_property": ["HSE06 single point with band energies (16 atoms, 12 k-points, bands at 7 k-points, spin-polarised): 18 min on 32 vCPUs (Intel Xeon).", "PBEsol+U single point (16 atoms, 4 k-points, spin-polarised): 23 s on 4 vCPUs (Intel Xeon).", "HSE06 single point (16 atoms, 12 k-points, spin-polarised): 8.0 min on 32 vCPUs (Intel Xeon).", "r²SCAN+U+rVV10 single point with independent-particle optics, 2 runs (16 atoms, 80 k-points, spin-polarised): 2.6 min (1 k-point for the optics, 62 empty bands) and 74 min (137 empty bands, k·p interpolation between the k-points) on 16 vCPUs (Intel Xeon).", "Together these used 34 vCPU-hours."]}}